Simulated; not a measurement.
{"property": "formation energy and charge levels of a defect in a 2D semiconductor or insulator", "host": "monolayer SnSe₂ (1T)", "formula": "SnSe2", "defect": "an interstitial of B inside the layer", "symbol": "B_i", "series": ["Interstitials in monolayer SnSe₂, with what is put in changing", "Monolayers with B as an interstitial, with the host changing"], "method": "Plane-wave PAW DFT in our DFT code, on a free-standing monolayer that repeats only in its plane, with no symmetry and no vibrations. r²SCAN+rVV10 made 74 rough relaxations in a cell of 36 sites at one k-point, from different sites, remade bonds, random moves and net spins, and from the lowest neutral shapes among 120 relaxations in a learned potential. The search had no starts from the learned potential PET-MAD. In 3,051 other cases its starts gave a neutral form over 0.1 eV (4% of a typical gap) below the other first starts' in 1.0%, and such a form of another defect in 2.4%. That test covered only neutral states. r²SCAN+rVV10 relaxed the lowest few at each charge in the main cell of 108 sites at Γ, and HSE06, which has no dispersion here, relaxed the lowest few of those, and each charge's shape at the next. r²SCAN+rVV10 also tried HSE06's lowest. rev-vdW-DF2 relaxed only r²SCAN+rVV10's lowest, or failing that HSE06's. Each of these three functionals has its own lattice, which is held. Forces were brought under 0.025 eV/Å. The charges from −2 to +2 were tried. The screened hybrid is a single point on HSE06's structure. It is r²SCAN with a share of exact exchange that follows the sheet's calculated screening, from 10% at short range to 100% at long range. Spin–orbit coupling is only in the values that name it, which are single points with any moment along the normal. Each listed charge's lowest state in the main cell was tested by our DFT code's search for lower electronic states. A charged cell is corrected to a lone defect by our own form of the dielectric-slab correction (after Komsa and others, Phys. Rev. X 4, 031044), with r²SCAN+rVV10's static polarisabilities and the far atoms' potentials.", "lab_check_and_known_error": "This kind missed its lab check for levels, sites and ionisation energies, and passed it for the type of doping. The levels were measured by tunnelling in Mo and W dichalcogenides on substrates, while these sheets are free, and are themselves uncertain by 0.1 to 0.35 eV. With spin–orbit shifts added, HSE06's one-electron levels missed 21 measured depths by 0.30 eV on average (14% of the gap, against a mark of 10%), mostly by being shallower, and ordered 87% of clearly different pairs rightly. Its charge transition levels missed 12 by 0.29 eV (15%), the screened hybrid's by 0.27 (14%), and both ordered only 55% rightly. HSE06 had the measured type of doping in 24 of 26 cases, and the site, shape or spin in 10 of 14, some of them measured on thicker crystals, and two hosts' ionisation energies missed by 3% on average. Before doubtful measurements were set aside those were 25 of 29, 10 of 15 and, for three hosts, 6%. No formation energy was checked against a measurement. In r²SCAN+rVV10, and mostly in Mo and W dichalcogenides, a cell about twice as large moved formation energies and levels by 0.02 eV on average (under 1% of the mean energy or gap), though a shallow carrier's can move by 0.2. In that functional VASP repeated 49 formation energies to 0.02 eV on average (0.7% of their mean size), and 99 levels to under 0.01 eV (0.3% of the gap). In 59 cases from across this kind, a search with three times the starts found an HSE06 state that was over 0.1 eV lower (4% of a typical gap) at 10 of 195 charges, by up to 0.85 eV, though at none in a Mo or W dichalcogenide.", "definitions": "A defect counts as named while its guests stay near their sites and no other atom leaves its own by most of a bond. Other defects of the same atoms, such as swaps, weren't searched in full. Charge transition levels are thermodynamic, between the lowest shapes and spins found at each charge, and include the weakly screened energy of charging a sheet in vacuum. Of the band gaps, only the screened hybrid's and G₀W₀'s have that energy too, so a level just beyond another method's edge (a negative depth) can be inside a free sheet's gap. The screened hybrid's depths can be a few tenths of an eV too large, as its gap is mostly wider than G₀W₀'s and lacks spin–orbit coupling. A substrate or a dielectric would narrow the gap, and make donors and acceptors shallower. A carrier spreads over the cell if its mean weight on the outer half of the atoms is over 60% of that on all. A charge that is only such a carrier isn't counted, and a method that doesn't hold a charge has no value for its levels. A defect that is positive at mid-gap acts as a donor, and one that is negative as an acceptor, while a neutral one may still be a deep trap. There two charges are given where a level lies within 0.1 eV, and a neutral defect's spread carrier counts as given up. The screening length is 2π times the in-plane polarisability. One-electron levels are Kohn–Sham eigenvalues above that method's valence band, aligned by the far atoms with no charge correction. They're among the ten bands on either side of the last filled one, less those that spread over the cell. Without spin or spin–orbit coupling each holds two electrons. HSE06's solid reservoirs have r²SCAN+rVV10's cells, which are scaled to its own minimum unless they hold layers, chains or molecules. In a limit that is rich in one of the host's elements, the monolayer sets the other's, and no further compound is considered. A method in which the monolayer is unstable against its elements has no such limits. Heights count from the bent sheet, and nearest atoms are in Å from the defect's middle, with z along the normal. Moments are Hirshfeld's. A small v is a vacancy.", "notes": ["At the charge -1, r²SCAN+rVV10 didn't hold a further electron at the defect.", "At the charge -2, r²SCAN+rVV10 didn't hold a further electron at the defect."], "host_values": {"lattice_constants_Å": {"HSE06": [3.823], "r²SCAN+rVV10": [3.815], "rev-vdW-DF2": [3.848]}, "bonds_in_HSE06_Å": {"Sn–Se": [2.7]}, "band_gap_eV": {"HSE06": 1.52, "screened hybrid": 2.36, "r²SCAN+rVV10": 1.1, "rev-vdW-DF2": 0.71, "r²SCAN+rVV10 with spin–orbit coupling": 1.08, "G₀W₀ from r²SCAN, on HSE06's structure": 2.19}, "valence_band_from_the_vacuum_eV": {"HSE06": -6.58, "screened hybrid": -7.05, "r²SCAN+rVV10": -6.34, "rev-vdW-DF2": -6.17, "r²SCAN+rVV10 with spin–orbit coupling": -6.29}, "static_screening_length_in_r²SCAN+rVV10_Å": 57.8, "carriers_trapped_by_the_perfect_sheet": {"about": "In the same cells and methods, the sheet with no defect was searched for a pair of holes or of electrons that traps itself, from joined atoms and broken bonds, and in HSE06 for a single carrier, from a few distortions. A positive depth means that they are lower trapped than in the band, and a negative one that the state is metastable. No barrier to trapping was calculated, and none of this was checked against a measurement.", "states": [{"carriers": "two holes", "structure_in_HSE06": "Of the host's atoms, these have drawn together: Se–Se from 3.82 to 2.39 Å. Of the host's atoms, these have drawn apart: Se–Sn from 2.70 to 3.85 Å (×2). The sheet bends by 0.2 Å across the cell.", "transition": "(+2/0)", "above_the_valence_band_eV": {"HSE06": -0.08, "screened hybrid": 0.24, "r²SCAN+rVV10": -0.44}}]}, "formation_energy_eV_per_formula_unit": {"HSE06": -1.22, "r²SCAN+rVV10": -1.11, "rev-vdW-DF2": -0.81}}, "formation_energy_when_neutral_eV": {"caution": "Some of these results are doubtful; see the notes after them.", "from α-B": {"HSE06": 0.74, "r²SCAN+rVV10": 0.7, "rev-vdW-DF2": 0.3}, "notes_on_the_results": {"caution": ["A carrier spreads over the cell, so this value depends on the cell's size. In r²SCAN+rVV10 it moves by +0.20 eV from Γ to the zone's boundary."]}}, "energy_released_as_the_free_neutral_atom_joins_the_sheet_eV": {"HSE06": 5.47, "r²SCAN+rVV10": 5.6, "rev-vdW-DF2": 5.89}, "charge_with_the_Fermi_level_at_mid_gap": {"HSE06": "+1", "screened hybrid": "+1", "r²SCAN+rVV10": "+1", "rev-vdW-DF2": "+1"}, "charges_stable_within_the_gap": {"HSE06": [1, 0], "screened hybrid": [1, 0]}, "charge_transition_levels": [{"transition": "(+2/+1)", "from_the_vacuum_eV": {"HSE06": -7.0, "screened hybrid": -7.05, "r²SCAN+rVV10": -7.0, "rev-vdW-DF2": -6.98, "r²SCAN+rVV10 with spin–orbit coupling": -6.99}, "above_the_valence_band_eV": {"HSE06": -0.42, "screened hybrid": -0.01, "r²SCAN+rVV10": -0.67, "rev-vdW-DF2": -0.81, "r²SCAN+rVV10 with spin–orbit coupling": -0.7}, "below_the_conduction_band_eV": {"HSE06": 1.94, "screened hybrid": 2.37, "r²SCAN+rVV10": 1.77, "rev-vdW-DF2": 1.52, "r²SCAN+rVV10 with spin–orbit coupling": 1.78}, "notes_on_the_results": {"caution": ["In HSE06 and the screened hybrid the perfect sheet's own level for trapped holes is deeper than this one or within 0.2 eV of it, so in this step the defect holds them little better, if at all."]}}, {"transition": "(+1/0)", "caution": "Some of these results are doubtful; see the notes after them.", "from_the_vacuum_eV": {"HSE06": -5.45, "screened hybrid": -5.47, "r²SCAN+rVV10": -5.59, "rev-vdW-DF2": -5.8, "r²SCAN+rVV10 with spin–orbit coupling": -5.58}, "above_the_valence_band_eV": {"HSE06": 1.13, "screened hybrid": 1.58, "r²SCAN+rVV10": 0.75, "rev-vdW-DF2": 0.37, "r²SCAN+rVV10 with spin–orbit coupling": 0.72}, "below_the_conduction_band_eV": {"HSE06": 0.39, "screened hybrid": 0.78, "r²SCAN+rVV10": 0.36, "rev-vdW-DF2": 0.34, "r²SCAN+rVV10 with spin–orbit coupling": 0.36}, "notes_on_the_results": {"caution": ["A carrier spreads over the cell, so this is a shallow, band-like level whose depth is mostly set by the cell's size, above all in the screened hybrid. In r²SCAN+rVV10 it moves by +0.18 eV from Γ to the zone's boundary."]}}], "agreement_of_the_methods": "HSE06, r²SCAN+rVV10 and rev-vdW-DF2 agree on the sign of the formation energy from the elements, and span 0.44 eV, or 59% of the largest. HSE06, screened hybrid, r²SCAN+rVV10 and rev-vdW-DF2 agree on its charge at mid-gap. From the vacuum, the 4 functionals' (+2/+1) levels span 0.07 eV, or 5% of HSE06's gap. From the vacuum, the 4 functionals' (+1/0) levels span 0.35 eV, or 23% of HSE06's gap.", "states": [{"charge": 2, "method": "HSE06", "net_spin_μB": 1, "structure": "One B lies 1.31 Å from the sheet's middle plane, in line with a site of Sn along the normal, with 3 Se at 2.01 Å and 1 Sn at 2.36 Å. Of the host's atoms, these have drawn apart: Se–Sn from 2.70 to 3.37 Å (×3). The sheet bends by 0.3 Å across the cell.", "largest_moments_μB": ["Sn 0.17", "Se 0.11", "Se 0.11", "Se 0.11", "B 0.11"], "Bader_charges_e": ["B +0.56"], "one_electron_levels_in_the_gap_eV": {"HSE06": ["0.03: up, filled, 71% on Se, 18% on Sn, 11% on B", "0.77: down, empty, 65% on Se, 23% on Sn, 12% on B"], "r²SCAN+rVV10 with spin–orbit coupling": ["0.29: empty"]}, "charge_correction_eV": 2.23, "nearest_atoms": ["B 0.00 0.00 1.04", "Se 0.00 1.98 1.40", "Se 1.72 -0.99 1.40", "Se -1.72 -0.99 1.39", "Sn 0.00 0.00 -1.33", "Se 2.13 1.23 -1.98", "Se 0.00 -2.46 -1.99", "Se -2.12 1.23 -1.99", "Sn 3.87 0.03 -0.15", "Sn 1.96 3.34 -0.15", "Sn -1.96 3.34 -0.16", "Sn -1.91 -3.37 -0.16", "Sn -3.87 0.03 -0.16", "Sn 1.91 -3.37 -0.15"]}, {"charge": 1, "method": "HSE06", "net_spin_μB": 0, "structure": "One Sn lies 1.18 Å along the normal from a site of Sn, with 1 B at 2.21 Å and 3 Se at 2.57 Å. From it, that site's other neighbours are 3 Se at 3.41 Å. One B lies 1.02 Å along the normal from a site of Sn, with 3 Se at 2.07 Å and 1 Sn at 2.21 Å. The sheet bends by 0.2 Å across the cell.", "Bader_charges_e": ["Sn +1.14", "B +0.47"], "one_electron_levels_in_the_gap_eV": {"HSE06": ["0.05: filled, 70% on Se, 17% on Sn, 13% on B"], "r²SCAN+rVV10 with spin–orbit coupling": []}, "charge_correction_eV": 0.56, "nearest_atoms": ["Sn 0.00 0.00 -1.36", "B 0.00 0.00 0.85", "Se 0.00 1.99 1.42", "Se -1.72 -0.99 1.42", "Se 1.72 -0.99 1.42", "Se 2.15 1.24 -2.01", "Se 0.00 -2.48 -2.01", "Se -2.15 1.24 -2.02", "Sn 1.92 3.30 -0.14", "Sn 1.90 -3.31 -0.14", "Sn 3.82 0.01 -0.14", "Sn -3.81 0.01 -0.15", "Sn -1.92 3.30 -0.15", "Sn -1.90 -3.31 -0.14"]}, {"charge": 0, "method": "HSE06", "net_spin_μB": 1, "structure": "One Sn lies 1.18 Å along the normal from a site of Sn, with 1 B at 2.21 Å and 3 Se at 2.56 Å. From it, that site's other neighbours are 3 Se at 3.41 (×2) and 3.42 Å. One B lies 1.02 Å along the normal from a site of Sn, with 3 Se at 2.06 Å and 1 Sn at 2.21 Å. The sheet bends by 0.2 Å across the cell.", "Bader_charges_e": ["Sn +1.14", "B +0.48"], "electrons_spread_over_the_cell": 1, "one_electron_levels_in_the_gap_eV": {"HSE06": ["0.05: up, filled, 70% on Se, 17% on Sn, 13% on B", "0.06: down, filled, 70% on Se, 17% on Sn, 13% on B"], "r²SCAN+rVV10 with spin–orbit coupling": []}, "nearest_atoms": ["Sn -0.01 0.00 -1.36", "B 0.01 0.00 0.85", "Se 1.72 -0.99 1.43", "Se 0.01 1.98 1.42", "Se -1.71 -1.00 1.41", "Se -2.14 1.23 -2.03", "Se -0.01 -2.47 -2.02", "Se 2.14 1.24 -2.02", "Sn 1.91 3.29 -0.15", "Sn -1.89 -3.31 -0.15", "Sn -3.81 0.02 -0.15", "Sn 3.81 0.00 -0.14", "Sn 1.90 -3.31 -0.14", "Sn -1.92 3.30 -0.14"]}], "lowest_neutral_shapes_of_the_search": [{"method": "r²SCAN+rVV10, roughly, in the small cell", "above_the_lowest_eV": 0.0, "net_spin_μB": 1, "structure": "One B lies 1.14 Å from the sheet's middle plane, in line with a site of Sn along the normal, with 3 Se at 2.04 and 2.07 (×2) Å and 1 Sn at 2.21 Å. Of the host's atoms, these have drawn apart: Se–Sn from 2.71 to 3.42 Å (×2) and Se–Sn from 2.71 to 3.46 Å. The sheet bends by 0.2 Å across the cell."}, {"method": "r²SCAN+rVV10, roughly, in the small cell", "above_the_lowest_eV": 0.73, "net_spin_μB": 1, "structure": "One B lies 0.33 Å from the sheet's middle plane, in a hollow, with 3 Se at 2.04 (×2) and 2.06 Å and 1 Sn at 2.18 Å. Of the host's atoms, these have drawn apart: Se–Sn from 2.71 to 3.23 Å, Se–Sn from 2.71 to 3.38 Å and Se–Sn from 2.71 to 3.39 Å."}, {"method": "r²SCAN+rVV10, roughly, in the small cell", "above_the_lowest_eV": 1.52, "net_spin_μB": 1, "structure": "One B lies 1.00 Å from the sheet's middle plane, in line with a site of Se on the sheet's far side along the normal, with 4 Se at 2.08 (×3) and 2.10 Å."}], "run_times": ["r²SCAN+rVV10 single point in our DFT code (36 atoms): 18 s on 4 vCPUs (AMD EPYC).", "r²SCAN+rVV10 rough relaxations of the search, up to eight in turn, in our DFT code, 14 runs (37 atoms): 88 to 958 s each on 4 vCPUs (AMD EPYC 9755).", "relaxations with a learned potential, and not DFT (37 atoms): 10 s on one shared H100.", "r²SCAN+rVV10 single point in our DFT code, 5 runs (108 to 109 atoms): 45 to 211 s each on 16 vCPUs (AMD EPYC, AMD EPYC 9755, Intel Xeon 6975P-C).", "r²SCAN+rVV10 relaxation in our DFT code, 7 runs (109 atoms): 174 to 501 s each on 16 vCPUs (AMD EPYC 9755, Intel Xeon Platinum 8375C).", "HSE06 single point in our DFT code (108 atoms): 14 s on one H200.", "HSE06 relaxation in our DFT code, 5 runs (109 atoms): 14 to 25 s each on one H100.", "HSE06 search for a lower electronic state in our DFT code, 3 runs (109 atoms): 37 to 50 s each on one H100.", "r²SCAN+rVV10 search for a lower electronic state in our DFT code, 3 runs (109 atoms): 350 to 433 s each on 16 vCPUs (AMD EPYC 9755).", "screened hybrid single point in our DFT code (108 atoms): 36 s on one H200.", "screened hybrid single point with a search for a lower electronic state in our DFT code, 3 runs (109 atoms): 49 to 118 s each on one H100.", "rev-vdW-DF2 single point in our DFT code (108 atoms): 47 s on 16 vCPUs (AMD EPYC).", "rev-vdW-DF2 relaxation with a search for a lower electronic state in our DFT code, 3 runs (109 atoms): 157 to 413 s each on 16 vCPUs (AMD EPYC 9755, Intel Xeon 6975P-C).", "r²SCAN+rVV10 spin–orbit single point in our DFT code (108 atoms): 14 s on one H200.", "r²SCAN+rVV10 spin–orbit single point with a search for a lower electronic state in our DFT code, 3 runs (109 atoms): 14 to 42 s each on one H100."]}